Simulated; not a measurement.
{"title": "Electromigration barriers: the Si adatom on NiSi(101)", "crystal": {"formula": "NiSi", "structure": "MnP type", "space group": "Pnma (62)", "r²SCAN conventional cell's edges in Å, and its angles": [5.111, 3.344, 5.57, 90.0, 90.0, 90.0]}, "face": "A bare cut whose top atoms have shifted to the lowest form that was found within its own cell, 0.12 J/m² under the relaxed ideal cut in r²SCAN. The learned potentials PET-MAD and PET-OMat proposed such forms, and DFT relaxed their lowest few. Such a form can have a whole layer shifted, or two atoms exchanged. There was no search for a wider reconstruction or for segregation. It has Si outermost. The face was chosen before that search, among relaxed ideal cuts. Of this plane's 4 cuts this was the lowest in r²SCAN, at the exact composition. Those cuts are all between whole layers. A face with only part of its top layer wasn't among them, and can be lower.", "method": "Plane-wave PAW DFT, in a periodic slab of 80 atoms, 8.1 Å thick, with its lowest layers held, about 15 Å of vacuum and a dipole correction, at the perfect crystal's lattice at 0 K, with no spin–orbit coupling or zero-point energy. The learned potential PET-MAD proposed the starting structures, and gives none of the values. Structures and vibrations are r²SCAN's, without spin, with 0.25 eV of Gaussian smearing and k-points about 0.23 Å⁻¹ apart. Energies are single points on an interpolated mesh that is twice as fine, extrapolated from 0.15 eV of smearing to none, each with a search for lower electronic and magnetic states at 0.31 Å⁻¹. PBEsol and RPBE take those structures, scaled to their own volumes of the crystal. The smooth cutoff's middle is 480 eV in r²SCAN and 360 eV in the others. The vibrations of form 2 and form 3 were run separately, in 12 minutes on an H100, and aren't among its listed runs.", "lab_check": "This method missed its lab check. The main method differed from 11 measured barriers of a metal's own adatom, on faces of Al, Cu, Ir, Rh and W, by 22% on average (9 too high), and gave no value for 1 more. Our limit for passing is 20%. Vacancies, formation energies and compounds' faces are unchecked.", "our_tests": "In r²SCAN, on pure metals, larger slabs moved 47 defects' easiest barriers on average by 5% of their mean size (0.29 eV at most, and 8 by over 10%), their formation energies by 10% (0.22 eV, and 22), and 39 activation energies by 4% (0.28 eV, and 7). Denser k-points moved barriers and activation energies by under 1% on average, and δD's prefactor by up to twofold. Compounds' faces weren't tested so. A search can miss a lower form or route. ", "about": "As this defect travels it carries 1 Si atom with it. A migration barrier is the highest saddle of the lowest route found on which the defect advances without end, over the lowest form that has the same atoms, which needn't lie on that route. How much it carries depends on its number too, so the activation energy adds its formation energy, with atoms taken from or given to the bulk. That is an effective energy at 300 °C, with the chemical potentials that the bulk's single defects set at the exact composition. δD is its number per area in equilibrium, with its vibrations' entropy, times its diffusion coefficient and an atom's volume, on a terrace with no steps or thermal expansion. Neither δD nor the activation energy is given where it forms for under 0.15 eV in this slab, since a face with so cheap a defect wouldn't stay in this form. Rates are from classical harmonic transition-state theory, with the forms in equilibrium with each other, and are poor for barriers under about 0.15 eV. All methods use r²SCAN's vibrations of all the free atoms, in which any mode under 0.8 THz counts as that, but for a saddle's unstable one. Diffusion is that of a walk on the listed hops. A hop with no prefactor of its own takes that of r²SCAN's limiting one, and a form with no vibrations of its own takes the entropy of r²SCAN's lowest. The walk's count of parallel paths can be threefold off. The temperatures stand for a working chip, an accelerated test and the hottest step in making its wiring, at zero pressure. The current's force isn't calculated here. Lengths are in Å, volumes in Å³, charges in e and moments in μB. Bader charges are rough, and are left out where the program found their basins unstable.", "search": {"about": "The potential tried the extra atom's hops, alone and in exchange with a neighbour. The defect could have at most two further misplaced atoms or empty sites, within about 5 Å, and no deeper than 1.6 Å. It sought no saddle over 7 eV. r²SCAN screened the likely hops by single points, and refined the lowest routes by climbing-image elastic bands.", "on the potential": {"forms": 13, "elastic bands": 197}, "in r²SCAN": {"single points": 27, "relaxations": 8, "elastic bands": 9}}, "supercell": [[6.6881, -7.5596, 0.0], [6.6881, 7.5596, 0.0], [0.0, 0.0, 23.0]], "top layers of the clean face, in r²SCAN": {"Si": {"mean Bader charge": 0.35}, "Ni": {"mean Bader charge": -0.43}}, "forms, with energies over each method's lowest": [{"form": 1, "energy, eV": {"r²SCAN": 0.0, "PBEsol": 0.0, "RPBE": 0.0}, "in r²SCAN": {"parts": [{"part": "Si adatom", "height over the top": 0.2, "straight beneath": "Ni, 2.3 down", "neighbours": {"Ni": "1 at 2.29, 2 at 2.30, 1 at 2.60", "Si": "1 at 2.40, 1 at 2.70"}}], "dumbbell": "Si and Si share Si's site, 2.70 Å apart.", "other atoms far off any site, with that distance": [["Si", 1.44]], "structure": {"elements, in order": "Si16Ni16Si25Ni24", "positions": [[9.1962, -0.3729, 6.7134], [9.1962, -3.4689, 7.3408], [7.5241, -5.3883, 8.06], [7.5241, -0.9247, 8.6874], [12.5402, -0.3729, 6.7134], [5.8521, 4.0907, 7.3408], [4.1801, 2.1713, 8.06], [10.8682, -0.9247, 8.6874], [2.508, -0.3729, 6.7134], [9.1962, 4.0907, 7.3408], [7.5241, 2.1713, 8.06], [0.836, -0.9247, 8.6874], [5.8521, -0.3729, 6.7134], [5.8521, -3.4689, 7.3408], [10.8682, 2.1713, 8.06], [4.1801, -0.9247, 8.6874], [2.508, 1.8808, 6.5], [7.5241, -1.9521, 6.5578], [2.508, 0.6545, 8.843], [7.5241, -3.1784, 8.9008], [5.8521, 1.8808, 6.5], [10.8682, -1.9521, 6.5578], [5.8521, 0.6545, 8.843], [4.1801, 4.3812, 8.9008], [9.1962, 1.8808, 6.5], [7.5241, 5.6075, 6.5578], [9.1962, 0.6545, 8.843], [7.5241, 4.3812, 8.9008], [5.8521, -5.6788, 6.5], [4.1801, -1.9521, 6.5578], [12.5402, 0.6545, 8.843], [4.1801, -3.1784, 8.9008], [9.1887, -3.8551, 10.4549], [2.5126, 0.6346, 11.1347], [7.523, -1.2945, 11.8059], [7.5252, -4.3953, 12.5232], [2.575, 0.2235, 14.2224], [5.8512, 3.7355, 10.4657], [5.8667, 0.6046, 11.0992], [10.8834, -1.2751, 11.8381], [4.2199, 3.1276, 12.3704], [5.8859, 0.3228, 14.3269], [4.5335, 4.1219, 14.7001], [9.1975, 3.7351, 10.4655], [9.1805, 0.6048, 11.0998], [7.5246, 6.2968, 11.8748], [7.5239, 3.1413, 12.3593], [9.1576, 0.3092, 14.3202], [7.5281, 4.1587, 14.6332], [5.8594, -3.856, 10.4546], [12.5373, 0.635, 11.1363], [4.1658, -1.2749, 11.8388], [4.1398, -4.4338, 12.3707], [12.478, 0.2263, 14.2199], [3.8209, -3.4391, 14.6998], [8.8747, -2.9444, 14.8042], [6.1731, -2.9577, 14.8045], [9.2084, -1.5896, 10.2633], [7.5244, -5.4353, 10.3378], [9.2154, -2.8102, 12.5312], [0.8392, 0.9366, 12.7227], [2.6375, 2.5412, 13.9048], [7.5116, -1.2741, 14.0466], [5.8693, 5.9909, 10.2886], [4.1895, 2.1181, 10.3088], [5.8458, 4.7509, 12.6392], [4.2374, 0.8957, 12.6882], [5.9266, 2.544, 13.9644], [10.7507, -1.3015, 14.0692], [2.4913, -1.5692, 10.2888], [7.524, 2.1287, 10.3063], [2.5156, -2.8093, 12.6398], [7.5232, 0.9026, 12.6788], [9.1213, 2.5373, 13.9623], [7.5248, 6.3409, 14.0731], [5.8395, -1.5902, 10.2627], [10.8586, 2.117, 10.3089], [5.8323, -2.8125, 12.5301], [10.8099, 0.8941, 12.6884], [5.7246, -5.0221, 13.9016], [4.3096, -1.3019, 14.0709]]}}}, {"form": 2, "energy, eV": {"r²SCAN": 0.07, "PBEsol": 0.16, "RPBE": 0.01}, "in r²SCAN": {"parts": [{"part": "Si adatom", "height over the top": 0.62, "straight beneath": "no atom", "neighbours": {"Ni": "2 at 2.35, 1 at 2.64", "Si": "2 at 2.45, 1 at 2.63"}}], "its vibrations' entropy over form 1's, in k": -0.4, "its share of these defects at 300 °C": 0.11}}, {"form": 3, "energy, eV": {"r²SCAN": 0.08, "PBEsol": 0.19, "RPBE": 0.07}, "in r²SCAN": {"parts": [{"part": "Si adatom", "height over the top": 0.45, "straight beneath": "Ni, 4.7 down", "neighbours": {"Ni": "1 at 2.25, 1 at 2.31, 1 at 2.53", "Si": "1 at 2.45, 1 at 2.54, 1 at 2.84"}}], "other atoms far off any site, with that distance": [["Si", 1.46]], "its vibrations' entropy over form 1's, in k": -0.2, "its share of these defects at 300 °C": 0.22}}, {"form": 4, "energy, eV": {"r²SCAN": 0.22, "RPBE": 0.17}, "in r²SCAN": {"parts": [{"part": "Si adatom", "height over the top": 0.72, "straight beneath": "Ni, 5.0 down", "neighbours": {"Ni": "2 at 2.30, 1 at 2.77", "Si": "1 at 2.44, 2 at 2.47"}}]}}, {"form": 5, "energy, eV": {"r²SCAN": 0.27, "PBEsol": 0.35, "RPBE": 0.25}, "in r²SCAN": {"parts": [{"part": "Si adatom", "height over the top": 0.51, "straight beneath": "no atom", "neighbours": {"Ni": "1 at 2.35, 1 at 2.38, 1 at 2.51, 1 at 2.76", "Si": "2 at 2.40"}}], "other atoms far off any site, with that distance": [["Si", 1.67], ["Si", 1.5]]}}], "hops, with energies likewise": [{"hop": 1, "from form": 1, "to form": 1, "moves": ["Si goes 1.12 Å, from Si's site to off the sites", "Si goes 1.11 Å, from off the sites to Si's site"], "saddle, eV": {"r²SCAN": 0.04, "PBEsol": 0.01, "RPBE": 0.02}, "r²SCAN Vineyard prefactor from form 1, THz": 1.4}, {"hop": 2, "from form": 2, "to form": 3, "moves": ["Si goes 1.46 Å, from Si's site to off the sites"], "saddle, eV": {"r²SCAN": 0.25, "RPBE": 0.18}}, {"hop": 3, "from form": 5, "to form": 3, "moves": ["Si goes 1.66 Å, from off the sites to Si's site"], "saddle, eV": {"r²SCAN": 0.43, "PBEsol": 0.54, "RPBE": 0.39}}, {"hop": 4, "from form": 1, "to form": 3, "moves": ["Si goes 2.4 Å, from Si's site to off the sites", "Si goes 1.13 Å, from off the sites to Si's site"], "saddle, eV": {"r²SCAN": 0.47, "PBEsol": 0.51, "RPBE": 0.42}, "note": "To within 0.15 Å, its saddle is also that of hop 5, and they share its rate in the diffusion."}, {"hop": 5, "from form": 4, "to form": 3, "moves": ["Si goes 2.33 Å, from Si's site to off the sites", "Si goes 1.16 Å"], "saddle, eV": {"r²SCAN": 0.47, "PBEsol": 0.51, "RPBE": 0.42}, "note": "To within 0.15 Å, its saddle is also that of hop 4, and they share its rate in the diffusion."}, {"hop": 6, "from form": 5, "to form": 1, "moves": ["Si goes 3.21 Å, from Si's site to off the sites", "Si goes 2.12 Å, from off the sites to Si's site", "Si goes 1.2 Å, from off the sites to Si's site"], "saddle, eV": {"r²SCAN": 0.82, "PBEsol": 1.0, "RPBE": 0.84}, "r²SCAN Vineyard prefactor from form 1, THz": 1.5}, {"hop": 7, "from form": 4, "to form": 2, "moves": ["Si goes 2.37 Å, from off the sites to Si's site", "Si goes 2.36 Å, from Si's site to off the sites"], "saddle, eV": {"r²SCAN": 0.86, "PBEsol": 0.98, "RPBE": 0.8}, "r²SCAN Vineyard prefactor from form 1, THz": 3.6}], "directions": {"along [010]": {"the hops in one period of r²SCAN's route, each in some orientation and sense": [1], "limiting hop": {"r²SCAN": 1, "PBEsol": 1, "RPBE": 1}, "migration barrier, eV": {"r²SCAN": 0.04, "PBEsol": 0.01, "RPBE": 0.02, "spread": "0.03 eV"}, "rates": {"r²SCAN unstable mode, i THz": 1.4, "r²SCAN Vineyard prefactor from form 1, in the fixed cell, THz": 1.4, "log10 of the passages over one such saddle each way, per second, over the number of defects in the lowest form": {"100 °C": {"r²SCAN": 11.6, "PBEsol": 12.0, "RPBE": 11.8, "spread": 0.4}, "300 °C": {"r²SCAN": 11.8, "PBEsol": 12.1, "RPBE": 11.9, "spread": 0.3}, "400 °C": {"r²SCAN": 11.8, "PBEsol": 12.1, "RPBE": 12.0, "spread": 0.3}}}, "log10 of the defect's own diffusion coefficient at 300 °C, in cm²/s": {"r²SCAN": -3.4, "PBEsol": -2.9, "RPBE": -3.3}, "limiting saddle, in r²SCAN": {"moving atoms": [{"element": "Si", "off the straight line": 0.18, "neighbours": {"Ni": "1 at 2.28, 1 at 2.30, 1 at 2.40, 1 at 2.53", "Si": "1 at 2.38"}, "Bader charge": 0.24}, {"element": "Si", "off the straight line": 0.03, "neighbours": {"Ni": "1 at 2.26, 1 at 2.28, 1 at 2.38", "Si": "1 at 2.54, 1 at 2.57, 1 at 2.74"}, "Bader charge": 0.24}], "structure": {"elements, in order": "Si16Ni16Si25Ni24", "positions": [[9.1962, -0.3729, 6.7134], [9.1962, -3.4689, 7.3408], [7.5241, -5.3883, 8.06], [7.5241, -0.9247, 8.6874], [12.5402, -0.3729, 6.7134], [5.8521, 4.0907, 7.3408], [4.1801, 2.1713, 8.06], [10.8682, -0.9247, 8.6874], [2.508, -0.3729, 6.7134], [9.1962, 4.0907, 7.3408], [7.5241, 2.1713, 8.06], [0.836, -0.9247, 8.6874], [5.8521, -0.3729, 6.7134], [5.8521, -3.4689, 7.3408], [10.8682, 2.1713, 8.06], [4.1801, -0.9247, 8.6874], [2.508, 1.8808, 6.5], [7.5241, -1.9521, 6.5578], [2.508, 0.6545, 8.843], [7.5241, -3.1784, 8.9008], [5.8521, 1.8808, 6.5], [10.8682, -1.9521, 6.5578], [5.8521, 0.6545, 8.843], [4.1801, 4.3812, 8.9008], [9.1962, 1.8808, 6.5], [7.5241, 5.6075, 6.5578], [9.1962, 0.6545, 8.843], [7.5241, 4.3812, 8.9008], [5.8521, -5.6788, 6.5], [4.1801, -1.9521, 6.5578], [12.5402, 0.6545, 8.843], [4.1801, -3.1784, 8.9008], [9.1909, -3.8654, 10.4511], [2.5143, 0.6442, 11.1484], [7.5157, -1.2666, 11.8183], [7.4849, -4.4459, 12.4408], [2.5261, 0.1677, 14.1847], [5.841, 3.711, 10.4502], [5.8726, 0.6366, 11.1169], [10.8418, -1.3006, 11.823], [4.1906, 3.1708, 12.5091], [5.9597, 0.3232, 14.2581], [5.5184, 4.811, 14.8062], [9.2068, 3.7432, 10.4689], [9.2021, 0.5994, 11.0843], [7.5467, 6.2736, 11.8383], [7.5644, 3.1622, 12.365], [9.1557, 0.3999, 14.3913], [7.792, 4.1169, 14.7044], [5.8604, -3.8353, 10.4626], [12.5117, 0.6053, 11.1204], [4.189, -1.2538, 11.8649], [4.1742, -4.4297, 12.3637], [12.4372, 0.1625, 14.2291], [4.1731, -3.4097, 14.6561], [9.2643, -3.0379, 14.7873], [6.7301, -3.2375, 14.7782], [9.1867, -1.5959, 10.25], [7.5094, -5.449, 10.3248], [9.1557, -2.827, 12.507], [0.7841, 0.8691, 12.7022], [2.4549, 2.4576, 13.8532], [7.6507, -1.2804, 14.0561], [5.8586, 5.9779, 10.2719], [4.1821, 2.1265, 10.3337], [5.8549, 4.7646, 12.5291], [4.2397, 0.9336, 12.7121], [5.9851, 2.6225, 13.9353], [10.6109, -1.3028, 14.0706], [2.5271, -1.5626, 10.2873], [7.5371, 2.1329, 10.3082], [2.5356, -2.7983, 12.6502], [7.5835, 0.9314, 12.6726], [9.2629, 2.5885, 13.9962], [7.4633, 6.2507, 14.0603], [5.835, -1.574, 10.2813], [10.8681, 2.1244, 10.3074], [5.8578, -2.8128, 12.601], [10.8128, 0.8888, 12.6913], [5.7702, -5.0936, 13.9233], [4.3104, -1.2293, 14.0722]]}}}, "across [010]": {"the hops in one period of r²SCAN's route, each in some orientation and sense": [6, 4, 3], "limiting hop": {"r²SCAN": 6, "PBEsol": 7, "RPBE": 7}, "migration barrier, eV": {"r²SCAN": 0.82, "PBEsol": 0.98, "RPBE": 0.8, "spread": "0.18 eV, or 20% of their mean size"}, "rates": {"r²SCAN unstable mode, i THz": 2.1, "r²SCAN Vineyard prefactor from form 1, in the fixed cell, THz": 1.5, "prefactor in a method with another limiting hop or lowest form, from r²SCAN's vibrations of those, as used, THz": {"PBEsol": 3.6, "RPBE": 3.6}, "log10 of the passages over one such saddle each way, per second, over the number of defects in the lowest form": {"100 °C": {"r²SCAN": 1.2, "PBEsol": -0.6, "RPBE": 1.7, "spread": 2.3}, "300 °C": {"r²SCAN": 5.0, "PBEsol": 4.0, "RPBE": 5.5, "spread": 1.5}, "400 °C": {"r²SCAN": 6.1, "PBEsol": 5.2, "RPBE": 6.6, "spread": 1.4}}}, "log10 of the defect's own diffusion coefficient at 300 °C, in cm²/s": {"r²SCAN": -8.8, "PBEsol": -9.9, "RPBE": -8.6}, "limiting saddle, in r²SCAN": {"moving atoms": [{"element": "Si", "off the straight line": 0.36, "neighbours": {"Ni": "1 at 2.16, 1 at 2.22, 1 at 2.49", "Si": "1 at 2.51, 1 at 2.55"}, "Bader charge": 0.35}, {"element": "Si", "off the straight line": 0.17, "neighbours": {"Ni": "2 at 2.29, 1 at 2.39", "Si": "1 at 2.55, 1 at 2.57"}, "Bader charge": 0.22}, {"element": "Si", "off the straight line": 0.05, "neighbours": {"Ni": "1 at 2.24, 1 at 2.33, 1 at 2.46, 1 at 2.51", "Si": "1 at 2.36, 1 at 2.76"}, "Bader charge": 0.24}], "structure": {"elements, in order": "Si16Ni16Si25Ni24", "positions": [[9.1962, -0.3729, 6.7134], [9.1962, -3.4689, 7.3408], [7.5241, -5.3883, 8.06], [7.5241, -0.9247, 8.6874], [12.5402, -0.3729, 6.7134], [5.8521, 4.0907, 7.3408], [4.1801, 2.1713, 8.06], [10.8682, -0.9247, 8.6874], [2.508, -0.3729, 6.7134], [9.1962, 4.0907, 7.3408], [7.5241, 2.1713, 8.06], [0.836, -0.9247, 8.6874], [5.8521, -0.3729, 6.7134], [5.8521, -3.4689, 7.3408], [10.8682, 2.1713, 8.06], [4.1801, -0.9247, 8.6874], [2.508, 1.8808, 6.5], [7.5241, -1.9521, 6.5578], [2.508, 0.6545, 8.843], [7.5241, -3.1784, 8.9008], [5.8521, 1.8808, 6.5], [10.8682, -1.9521, 6.5578], [5.8521, 0.6545, 8.843], [4.1801, 4.3812, 8.9008], [9.1962, 1.8808, 6.5], [7.5241, 5.6075, 6.5578], [9.1962, 0.6545, 8.843], [7.5241, 4.3812, 8.9008], [5.8521, -5.6788, 6.5], [4.1801, -1.9521, 6.5578], [12.5402, 0.6545, 8.843], [4.1801, -3.1784, 8.9008], [9.1859, -3.8651, 10.4464], [2.5028, 0.6735, 11.1276], [7.5171, -1.3194, 11.9196], [7.505, -4.3824, 12.5552], [2.449, 0.3789, 14.3284], [9.3675, -3.0546, 14.8079], [5.8642, 3.7274, 10.4299], [5.8891, 0.6033, 11.1217], [10.857, -1.2953, 11.8002], [4.2527, 3.1959, 12.3986], [5.9617, -1.6037, 14.8593], [5.5881, 5.0098, 14.8395], [9.1886, 3.7272, 10.4621], [9.1561, 0.5941, 11.1107], [7.5635, 6.3295, 11.832], [7.5168, 3.0899, 12.387], [9.1655, 0.4394, 14.3349], [7.7624, 4.1192, 14.6625], [5.8588, -3.8263, 10.498], [12.5294, 0.628, 11.1252], [4.1701, -1.2566, 11.8306], [4.1441, -4.4343, 12.3502], [12.4794, 0.1236, 14.1705], [4.3081, -3.4761, 14.6475], [4.9579, 0.7368, 14.7687], [9.1638, -1.5918, 10.26], [7.4999, -5.4153, 10.3399], [9.2312, -2.8518, 12.5011], [0.8095, 0.929, 12.7132], [2.6281, 2.5168, 13.8635], [7.9839, -1.4048, 14.1245], [5.8771, 5.9939, 10.2737], [4.2005, 2.1385, 10.3051], [5.9251, 4.7805, 12.5454], [4.2349, 0.9456, 12.6065], [5.8389, 2.7124, 14.0066], [10.6165, -1.2768, 14.0463], [2.5141, -1.5682, 10.2729], [7.5227, 2.1194, 10.3012], [2.4726, -2.8357, 12.6075], [7.5392, 0.8872, 12.7045], [9.2556, 2.6038, 13.9934], [7.6088, 6.2756, 14.0675], [5.8588, -1.5887, 10.2952], [10.8691, 2.1233, 10.3061], [5.7947, -2.8164, 12.6892], [10.8124, 0.8849, 12.6552], [5.7194, -5.1294, 13.8666], [3.917, -1.2924, 14.0423]]}}}}, "for reference, copper's adatom on (111), calculated alike": {"migration barrier, eV": {"r²SCAN": 0.05, "PBEsol": 0.05, "RPBE": 0.05}, "activation energy, with its formation, eV": {"r²SCAN": 0.94, "PBEsol": 0.99, "RPBE": 0.75}}, "doubts": ["Some of these results are doubtful; see the notes after them."], "notes_on_the_results": {"doubts": ["In r²SCAN the Ni vacancy on (101) forms for under 0.15 eV, so in equilibrium this face wouldn't stay in this form.", "In r²SCAN the Si adatom on (101) forms for under 0.15 eV, so in equilibrium this face wouldn't stay in this form."]}, "run_times": ["r²SCAN relaxation of the crystal, and its stresses in each functional, in the DFT code (8 atoms): 118 s on 16 vCPUs (AMD EPYC).", "r²SCAN relaxation of the clean face in the DFT code (20 atoms): 9 s on 16 vCPUs (AMD EPYC).", "r²SCAN relaxation, 2 runs (80 to 81 atoms): 35 to 71 s each on 16 vCPUs (AMD EPYC, Intel Xeon).", "r²SCAN single point, with a search for lower electronic states, in the DFT code, 13 runs (80 to 81 atoms): 22 to 45 s each on one H100.", "PBEsol single point, with a search for lower electronic states, in the DFT code, 13 runs (80 to 81 atoms): 14 to 21 s each on one H100.", "RPBE single point, with a search for lower electronic states, in the DFT code, 13 runs (80 to 81 atoms): 14 to 30 s each on one H100.", "r²SCAN vibrations in the DFT code (80 atoms): 65 s on one H100.", "search for forms and paths on a learned potential (81 atoms): 867 s on 16 vCPUs (Intel Xeon).", "r²SCAN single points on proposed structures in the DFT code, 6 runs (81 atoms): 12 to 19 s each on one H100.", "r²SCAN relaxation, 8 runs (81 atoms): 10 to 14 s each on one H100.", "r²SCAN climbing-image elastic band in the DFT code, 5 runs (81 atoms): 367 to 1,048 s each on 16 vCPUs (AMD EPYC, AMD EPYC 9755, Intel Xeon, Intel Xeon 6975P-C).", "r²SCAN climbing-image elastic band in the DFT code, 4 runs (81 atoms): 30 to 52 s each on one H100.", "r²SCAN vibrations, for some of the atoms, in the DFT code, 7 runs (81 atoms): 110 to 132 s each on one H100.", "r²SCAN vibrations, for some of the atoms, in the DFT code, 7 runs (81 atoms): 2,411 to 12,709 s each on 16 vCPUs (AMD EPYC, AMD EPYC 9755, Intel Xeon).", "search for forms and paths on a learned potential (81 atoms): 1,373 s on 32 vCPUs (AMD EPYC)."]}